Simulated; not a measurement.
{"formula": "Na2CaZrSi2O7F2", "space_group": "P2_1/c", "property": "point defect", "of": {"defect": "Mg on Na's site", "site": ["Na", "4e", 0.1139, 0.0743, 0.1182]}, "method": {"name": "HSE06 supercell at one k-point, with the atoms held where r²SCAN left them after a search in PBEsol, and corrected for its size", "program": "VASP 6.6.1, with our DFT code for the band gap and the permittivities, and pydefect 0.10.1 for the correction"}, "notes": ["Charges from +1 to −1 were calculated, in a supercell of 120 atoms whose images lie 12.4 Å apart. There, at one mean-value k-point, away from Γ, VASP relaxed eleven defect structures with PBEsol, and then, with r²SCAN, the best at each charge that the defect held. A relaxation stops, often at its first step in the second functional, once it is predicted to gain under 4 meV more in the first or 8 meV in the second, and that gain is counted. One that runs out of steps may have up to 50 meV left. The size correction (after Kumagai and Oba) uses a static permittivity of 7.4 to 13.1 by axis. Of two sites it is on the one that is lowest at a charge of +1, by 0.11 eV in PBEsol. Its other charges were started only there, and on another site its levels may differ.", "Only the nearest neighbours are listed, so longer bonds may be left out.", "The remaining notes are on the crystal's structure and ground state.", "The gap in r²SCAN is typically 20 to 30% too narrow, by our tests."], "caution": "Some of these results are doubtful; see the notes after them.", "structure": {"cell": {"a": 7.276, "b": 10.495, "c": 10.018, "beta": 89.93}, "sites": [["Na", "4e", 0.1139, 0.0743, 0.1182], ["Na", "4e", 0.3721, 0.5648, 0.3781], ["Ca", "4e", 0.1278, 0.7017, 0.1076], ["Zr", "4e", 0.3735, 0.197, 0.3892], ["Si", "4e", 0.097, 0.1193, 0.6697], ["Si", "4e", 0.3457, 0.6203, 0.8345], ["O", "4e", 0.1253, 0.6507, 0.8382], ["O", "4e", 0.1343, 0.5194, 0.226], ["O", "4e", 0.1625, 0.143, 0.5156], ["O", "4e", 0.1666, 0.2363, 0.7648], ["O", "4e", 0.381, 0.0245, 0.2861], ["O", "4e", 0.4126, 0.6464, 0.9859], ["O", "4e", 0.4221, 0.7285, 0.7333], ["F", "4e", 0.1331, 0.611, 0.5168], ["F", "4e", 0.3742, 0.1267, 0.9879]], "relaxed_in": "r²SCAN", "starting_structure": "a measured one from the Crystallography Open Database"}, "values": {"host_band_gap_eV": 6.73, "stable_charges": [1, 0], "transition_levels": [{"charges": "+1/0", "above_valence_band_eV": 5.92, "below_conduction_band_eV": 0.81}]}, "ground_state": {"method": "r²SCAN", "program": "our DFT code", "energy_above_hull_meV_per_atom": 0, "magnetic_order": "none"}, "notes_on_the_results": {"notes": ["VASP then ran HSE06 on two of the defect's structures and on the perfect cell, with the atoms held. Those are the states that were stable in r²SCAN or might become so, and the hybrid hasn't tested any other charge. The valence-band top is the perfect cell's highest level, moved by r²SCAN's step from its k-point to the true top, and the gap of 6.7 eV is HSE06's by our DFT code.", "As the Fermi level rises through the gap, the defect's charge goes from +1 to 0. (+1/0) lies 5.92 eV above the valence-band top and 0.81 eV below the conduction-band bottom. No negative state was found to be stable in the gap.", "Counting from the valence-band top, the study from r²SCAN's energies, in the same gap, has (+1/0) at 5.91 eV.", "At a charge of +1, it has 3 F at 1.98 to 2.09 Å and 3 O at 2.12 to 2.27 Å, where Na had 3 F at 2.20 to 2.36 Å and 3 O at 2.46 to 2.62 Å. At a charge of 0, with one unpaired electron and 94% of the atoms' spin on one Zr, it has 3 F at 1.99 to 2.10 Å and 3 O at 2.11 to 2.17 Å, where Na had 3 F at 2.20 to 2.36 Å and 3 O at 2.46 to 2.62 Å.", "At a charge of −1 the extra electrons spread widely from each of the search's usual starting structures that settled in PBEsol, whose conduction band lies too low. So four distorted starting structures were relaxed again at a k-point where that band lies 0.08 eV higher. None gave a settled structure with those electrons localised in the gap. A DX centre isn't ruled out.", "HSE06 often makes so wide a gap too narrow, by a few tenths of an eV or, in the widest, by over 2 eV, so levels may lie further from one edge or both than is given, and one just inside the true gap may be missed."], "on_the_method": {"known_error": "Twenty donors' levels were 0.13 eV from measured ones on average, but the eight deeper than 0.1 eV were 0.3 off and the worst 1.2."}}, "run_times": {"this_property": ["Our DFT code, r²SCAN single point (60 atoms, 16 k-points): 8 s on 16 vCPUs (AMD EPYC).", "Our DFT code, HSE06 single point with band energies (60 atoms, 12 k-points, bands at 3 k-points): 5.2 min on 32 vCPUs (Intel Xeon).", "Our DFT code, r²SCAN single point with band energies (60 atoms, 36 k-points, bands at 4 k-points): 39 s on 16 vCPUs (Intel Xeon).", "Our DFT code, r²SCAN DFPT Γ-point phonons, permittivity and Born charges with their ground state (60 atoms, 16 k-points, further k-points of its own for the field's response): 7.2 min on 16 vCPUs (Intel Xeon).", "pydefect, finite-size charge corrections, 12 runs: 2 to 5 s each on 4 vCPUs, summing to 35 s.", "Its runs, timed or not, include those on the perfect crystal, and the semilocal search for the defect's structures."]}}